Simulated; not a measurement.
{"molecule": "Si(OMe)3", "what": "The cross section and rate for the ionisation of trimethoxosilicon by electrons, with its polarisability, in the gas", "formula": "C3H9O3Si", "ligands": {"OMe": "methoxo"}, "about": "Each species is calculated as one molecule in vacuum, in its lowest form found. Molecules are chosen to fill series, and some have never been made.", "series": ["The ions of M(OMe)3, in the gas", "The ions of Si(OMe)2X, in the gas", "The ions of SiX3, in the gas", "The ions of SiH₃₋ₙ(OMe)ₙ, in the gas", "The ions of SiMe₃₋ₙ(OMe)ₙ, in the gas", "The ions of SiEt₃₋ₙ(OMe)ₙ, in the gas", "The ions of SiF₃₋ₙ(OMe)ₙ, in the gas", "The ions of SiCl₃₋ₙ(OMe)ₙ, in the gas", "The ions of SiBr₃₋ₙ(OMe)ₙ, in the gas", "The ions of SiI₃₋ₙ(OMe)ₙ, in the gas", "The ions of Si(NH2)₃₋ₙ(OMe)ₙ, in the gas", "The ions of Si(NMe2)₃₋ₙ(OMe)ₙ, in the gas", "The ions of Si(OH)₃₋ₙ(OMe)ₙ, in the gas", "The ions of Si(OMe)ₙ, in the gas", "The ions of Si(OMe)₃₋ₙ(OEt)ₙ, in the gas", "The ions of Si(OMe)₃₋ₙ(OtBu)ₙ, in the gas"], "method": {"structure": "The lowest form found of the neutral, a doublet, from starts that the learned potential OrbMol-v2 proposed. It was relaxed in ωB97X-D3(BJ), in PySCF.", "cross_section": "The binary-encounter-Bethe (BEB) model of Kim and Rudd (Phys. Rev. A 50, 3954), a formula with no fitted constant, on the binding and kinetic energies of Hartree–Fock orbitals from PySCF 2.15.1. Those are in def2-TZVP. The level with the largest share (97%) of the orbital that ωB97X-D3(BJ)'s ion lacks is moved to ωB97M-V's vertical ionisation energy, as is any that lies above that, and the others keep Hartree–Fock's energies, which are often too deep. The rates depend strongly on those levels, so they're rougher than the peak. It's the total over all the ions that a collision gives, but leaves out excitation followed by autoionisation. Orbitals of like energies are listed together. Atoms beyond Ne have that basis uncontracted, and SBKJC core potentials, after Huo and Kim (Chem. Phys. Lett. 319, 576). Ionisation from those cores is left out.", "on_G₀W₀'s_levels": "The same sum, on ωB97X-D3(BJ)'s orbitals in that basis, with their binding energies from PySCF's G₀W₀ (density-fitted, by analytic continuation), and with no level moved. Each estimates a band of the photoelectron spectrum, without spin–orbit coupling, though beyond about 20 eV a real band often breaks up into satellites. Levels that DFT puts deeper than 40 eV only keep DFT's energies, and are marked so. A level's make-up is Löwdin's, in the free atoms' orbitals. Each spin has levels of its own, which only roughly stand for the ion's multiplets.", "dipole_and_polarisability": "ωB97M-V without its VV10 term, in PySCF, with all electrons in x2c-TZVPPall and diffuse functions. The polarisability is the electronic part alone, from the dipole in small static fields."}, "checks_against_measurements": ["On 13 measured peak cross sections of main-group molecules (etchants, CO2 and halides of Si, Ga, Ge and Sn), BEB on Hartree–Fock's levels is off by a mean of 1.54 Å² (20.6%), and it misses the limits that were set beforehand (20% in values, 50% in their differences, and 85% of those with the right sign). Its mean signed error is -9.8%, and its largest is 3.71 Å². Its differences between related molecules are 38% off, and 10 of the 11 that are clearly not zero have the right sign. On those 13, BEB on G₀W₀'s levels is off by 22.7%, and misses the limits too. On 7 more (alcohols, oxides of nitrogen and C2H2), which are too few to judge, the two are off by 12.5% and 20.6%, or 16.1% and 19.5% with a rough value for SiMe4.", "The rates, and the cross sections away from the peak, aren't checked.", "On 240 measured photoelectron bands up to 20 eV, of 50 small closed-shell molecules with no metal (matched in order), G₀W₀ is off by a mean of 0.24 eV (1.6%) and at most 1.0 eV, which passes the limit of 3% that was set beforehand. On 58 measured first bands of closed shells, many with heavy atoms, G₀W₀ is off by a mean of 0.15 eV (1.3%) and at most 0.5 eV, which passes the limit of 3% that was set beforehand. Radicals' aren't checked.", "On 16 measured polarisabilities (of hydrides, halides, three metallocenes and OsO4), ωB97M-V is off by a mean of 0.31 Å³ (3.6%), which passes the limit of 6% that was set beforehand, as do its trends. It had no case like this one, so this counts as unchecked."], "vertical_ionisation_energy_eV": {"ωB97M-V": 7.52, "PBE0-D3(BJ)": 7.66, "r²SCAN-D4": 7.6, "B2GP-PLYP-D3(BJ)": 7.57, "CCSD(T)": 7.61}, "Hartree–Fock_orbitals_[binding_eV,kinetic_eV,electrons]": [[9.0, 32.3, 1, "moved to the ionisation energy"], [12.3, 52.5, 4], [13.0, 48.1, 6], [13.3, 47.3, 1], [13.9, 37.4, 1], [16.2, 39.0, 2], [16.4, 43.4, 4], [17.0, 36.5, 5], [17.5, 37.2, 1], [18.0, 42.3, 4], [19.4, 42.0, 1], [19.8, 40.8, 1], [25.1, 41.6, 5], [25.5, 39.5, 1], [36.4, 70.8, 4], [37.2, 65.9, 2], [306.9, 436.1, 6], [559.2, 794.4, 6]], "BEB_cross_section_Å²": {"8 eV": 0.0612, "10 eV": 0.327, "12 eV": 0.561, "15 eV": 1.57, "20 eV": 4.26, "30 eV": 9.16, "50 eV": 13.7, "70 eV": 15.0, "100 eV": 15.1, "200 eV": 12.4, "500 eV": 7.5, "1000 eV": 4.6}, "its_peak": {"eV": 84, "Å²": 15.2}, "BEB_rate_coefficient_for_Maxwellian_electrons_m³_per_s": {"kT = 2 eV": {"value": 4.1e-16, "with_the_methods'_highest_and_lowest_ionisation_energies": [3.8e-16, 4.1e-16]}, "kT = 3 eV": {"value": 2.7e-15, "with_the_methods'_highest_and_lowest_ionisation_energies": [2.6e-15, 2.7e-15]}, "kT = 5 eV": {"value": 1.7e-14, "with_the_methods'_highest_and_lowest_ionisation_energies": [1.6e-14, 1.7e-14]}, "kT = 10 eV": {"value": 9.1e-14, "with_the_methods'_highest_and_lowest_ionisation_energies": [9.1e-14, 9.1e-14]}}, "on_G₀W₀'s_levels": {"G₀W₀_levels_[binding_eV,kinetic_eV,electrons,make-up]": [[8.0, 35.3, 1, "31% O 2p, 30% Si 3p"], [11.0, 56.0, 4, "72% O 2p"], [11.8, 52.3, 4, "62% O 2p"], [12.0, 51.8, 2, "58% O 2p, 20% H 1s"], [12.3, 46.7, 1, "49% O 2p"], [12.8, 39.6, 1, "33% O 2p, 23% C 2p"], [15.2, 36.9, 2, "46% C 2p, 24% H 1s"], [15.3, 40.9, 4, "42% C 2p, 34% O 2p"], [15.8, 35.2, 5, "44% C 2p, 30% O 2p"], [16.0, 34.7, 1, "38% C 2p, 35% O 2p"], [16.6, 42.9, 4, "47% O 2p, 30% C 2p"], [18.0, 41.7, 2, "42% O 2p, 23% C 2p"], [22.6, 43.5, 5, "38% C 2s, 30% H 1s"], [22.9, 40.6, 1, "37% C 2s, 26% H 1s"], [30.9, 71.1, 4, "66% O 2s"], [31.7, 65.5, 2, "64% O 2s"], [280.9, 435.6, 6, "99% C 1s", "DFT's"], [522.8, 793.8, 6, "100% O 1s", "DFT's"]], "BEB_cross_section_Å²": {"8 eV": 0.00362, "10 eV": 0.221, "12 eV": 0.592, "15 eV": 2.05, "20 eV": 5.52, "30 eV": 11.0, "50 eV": 15.9, "70 eV": 17.2, "100 eV": 17.0, "200 eV": 13.9, "500 eV": 8.33, "1000 eV": 5.09}, "its_peak": {"eV": 80, "Å²": 17.3}, "BEB_rate_coefficient_for_Maxwellian_electrons_m³_per_s": {"kT = 2 eV": 4.2e-16, "kT = 3 eV": 3.1e-15, "kT = 5 eV": 2e-14, "kT = 10 eV": 1.1e-13}, "agreement": "Its first level, at 7.96 eV, is 6% above ωB97M-V's vertical ionisation energy. Its peak is 14% above that on Hartree–Fock's levels, and its rate at kT = 3 eV is 18% above theirs."}, "in_ωB97M-V": {"dipole_moment_D": 0.43, "mean_polarisability_Å³": 12.0}, "atoms_in_ωB97X-D3(BJ)_Å": "Si 0.000 0.000 0.000; C 1.511 -1.284 1.850; O 1.201 -1.004 0.492; H 1.791 -0.364 2.388; H 2.360 -1.983 1.870; H 0.657 -1.753 2.368; C 0.312 -0.772 -2.580; O 0.173 0.257 -1.611; H 0.417 -0.300 -3.568; H 1.205 -1.385 -2.379; H -0.574 -1.430 -2.598; C -0.524 2.624 0.436; O 0.181 1.437 0.772; H -0.310 2.929 -0.601; H -1.613 2.489 0.549; H -0.197 3.421 1.119", "run_times": ["ωB97X-D3(BJ) relaxations of a neutral species, with its vibrations, and its single points in four functionals and with spin–orbit coupling, and its ions at that structure, its Hartree–Fock orbitals and its dipole in small fields, in PySCF (16 atoms): 677 s on 8 vCPUs (Intel Xeon).", "ωB97X-D3(BJ) single points of a neutral and its cation, with the neutral's Hartree–Fock orbitals and G0W0 levels, in PySCF (16 atoms): 108 s on 4 vCPUs (AMD EPYC)."]}